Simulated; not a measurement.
{"formula": "Li4GaRh3O8", "space_group": "R-3m", "property": "refractive index and optical absorption", "method": {"name": "r²SCAN by independent particles, moved to HSE06's gap, without excitons, local fields, phonons or spin–orbit coupling", "program": "dft", "known_error": "In our tests on 54 crystals with direct gaps over 1.2 eV, it missed the refractive index measured below the gap by 3% on average, while Abbe numbers were about a quarter too high, and absorption near the edge was often only half the measured."}, "notes": ["If this gap lies between the filled and the empty d levels of Rh, excitations within that shell can absorb light far below it.", "The onsets share the error of HSE06's gap. In our tests on 13 compounds of Ru, Rh or Os without moments, to which it gave under 2.3 eV, HSE06's gap was always wider than the measured one, by 0.35 eV on average.", "Coordinates of k are in the reciprocal axes of the conventional cell.", "The remaining notes are on the crystal's structure and ground state.", "In our tests on compounds of Rh, Ir, Pd, Pt or Au with oxygen or a halogen, the gap in r²SCAN was typically 30 to 50% narrower than HSE06's, which may itself be too wide."], "values": {"refractive_index_at_long_wavelengths": 2.24, "electronic_permittivity": 5.03, "refractive_index_at_589_nm": 2.33, "refractive_index_at_589_nm_by_polarisation": {"across c": 2.41, "along c": 2.16}, "birefringence_at_long_wavelengths": 0.22, "birefringence_at_589_nm": 0.252, "abbe_number": 19, "onset_of_direct_absorption_at_1_per_μm_eV": 3.59, "onset_above_band_gap_eV": 0.22, "onset_of_direct_absorption_at_10_per_μm_eV": 3.79, "direct_absorption_at_589_nm_per_μm": 0, "efficiency_of_an_ideal_solar_cell_0.5_μm_thick_by_direct_absorption_percent": 1.0}, "structure": {"cell": {"a": 6.01, "c": 14.204}, "sites": [["Li", "3a", 0, 0, 0], ["Li", "9e", 0.5, 0, 0], ["Ga", "3b", 0, 0, 0.5], ["Rh", "9d", 0.5, 0, 0.5], ["O", "6c", 0, 0, 0.2433], ["O", "18h", 0.1621, 0.8379, 0.5761]], "relaxed_in": "r²SCAN", "starting_structure": "a calculated one from the Alexandria database"}, "ground_state": {"method": "r²SCAN", "program": "dft", "energy_above_hull_meV_per_atom": 2, "magnetic_order": "none"}, "notes_on_the_results": {"notes": ["Every transition is moved up by 1.50 eV, which makes the least direct gap 3.37 eV, as in HSE06. That is also its band gap. The calculated cell is nearly 4 copies of a smaller one, whose bands it folds together, so the least direct gap here may be an indirect gap of that smaller cell.", "The transition across r²SCAN's least direct gap, at the zone-boundary point k = (0, 0.5, 1) in this cell's folded zone, is forbidden or nearly so: its Kane energy 2|p|²/m is under 0.01 eV. The first transition at that point whose mean Kane energy is 1 eV or more lies 2.88 eV higher.", "The polarisations' onsets lie close together: their spread, from where one reaches 1 per μm to where all do, is 0.01 eV.", "Up to 10 eV, the mean ε₂, smoothed by 0.1 eV, has peaks of 4.3 at 4.7 eV and 12 at 7.7 eV."]}, "run_times": {"this_property": ["HSE06 single point (16 atoms, 4×4×4 k-mesh): 15 s on 16 vCPUs (Intel Xeon).", "r²SCAN single point with independent-particle optics (16 atoms, 5×5×5 k-mesh, 115 bands, k·p interpolation between the k-points): 31 s on 4 vCPUs (AMD EPYC).", "r²SCAN single point with independent-particle optics (16 atoms, 5×5×5 k-mesh, 1 k-point for the optics, 37 empty bands): 8 s on 4 vCPUs (AMD EPYC).", "Together these used 6.6 vCPU-minutes."]}}